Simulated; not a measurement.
{"formula": "Na2CdSnS4", "space_group": "I-4", "property": "Seebeck coefficient against doping and temperature", "of": {"carriers": "holes"}, "method": {"name": "Boltzmann equation at a constant relaxation time, on r²SCAN's bands with spin–orbit coupling and without rVV10", "program": "The DFT code and BoltzTraP2 26.3.1", "known_error": "In our only tests with gaps over 1 eV in r²SCAN, on three oxides and TiCoSb, whose gaps reach 2.2 eV, it fell short of all 14 measured coefficients, typically by a third."}, "notes": ["BoltzTraP2 interpolated the bands from 169 k-points that symmetry leaves distinct, and misses further points near the edges by about 1 meV.", "Each mass is that of one parabolic band with as many holes and the same conductivity or Seebeck coefficient.", "The values without an axis are for grains of all orientations side by side.", "While one sign of carrier conducts, the coefficient depends on how the relaxation time changes with energy, and not on its length. The second set of values has scattering in proportion to the density of states, which in doped crystals missed measurements by more, nearly always falling short, and sometimes had the wrong sign.", "Doping only moves the Fermi level in the static crystal's bands, which is crude at 10²¹ per cm³. Phonon drag and polarons are left out, and whether the crystal can be so doped or so heated isn't calculated.", "The remaining notes are on the crystal's structure and ground state.", "The gap in r²SCAN+rVV10 is typically 20 to 30% too narrow, by our tests."], "caution": "Some of these results are doubtful; see the notes after them.", "values": {"net_doping_per_cm3": [1e+18, 1e+19, 1e+20, 1e+21], "seebeck_coefficient_microvolt_per_K": {"300 K": [491, 298, 138, 78], "600 K": [640, 443, 259, 122], "900 K": [725, 527, 333, 160]}, "seebeck_coefficient_with_scattering_by_density_of_states_microvolt_per_K": {"300 K": [416, 222, 60, -31], "600 K": [533, 336, 148, 3], "900 K": [616, 418, 223, 51]}, "seebeck_coefficient_by_axis_microvolt_per_K": {"a": {"300 K": [509, 316, 158, 87], "600 K": [665, 468, 282, 133], "900 K": [742, 544, 349, 170]}, "c": {"300 K": [476, 282, 117, 60], "600 K": [610, 413, 229, 102], "900 K": [698, 500, 307, 140]}}, "conductivity_over_relaxation_time_1e18_per_ohm_m_s": {"300 K": [0.028, 0.27, 2.3, 13], "600 K": [0.017, 0.17, 1.5, 9.9], "900 K": [0.01, 0.1, 0.96, 7.3]}, "conductivity_over_relaxation_time_by_axis_1e18_per_ohm_m_s": {"a": {"300 K": [0.019, 0.19, 1.8, 13], "600 K": [0.014, 0.14, 1.3, 9.7], "900 K": [0.0092, 0.091, 0.89, 7.2]}, "c": {"300 K": [0.045, 0.44, 3.4, 13], "600 K": [0.022, 0.22, 1.9, 10], "900 K": [0.012, 0.12, 1.1, 7.5]}}, "fermi_level_below_the_valence_band_top_eV": {"300 K": [-0.08, -0.02, 0.06, 0.19], "600 K": [-0.25, -0.13, 0.0, 0.15], "900 K": [-0.46, -0.28, -0.1, 0.1]}, "conductivity_mass_in_electron_masses": {"300 K": [1.0, 1.0, 1.2, 2.1], "600 K": [1.7, 1.7, 1.9, 2.9], "900 K": [2.8, 2.8, 2.9, 3.9]}, "seebeck_mass_in_electron_masses": {"300 K": [0.98, 1.0, 1.2, 2.7], "600 K": [1.6, 1.6, 1.7, 2.3], "900 K": [2.0, 2.0, 2.0, 2.2]}, "highest_power_factor_over_relaxation_time_1e10_W_per_m_K2_s": {"300 K": 8.1, "600 K": 15, "900 K": 19}, "doping_at_that_power_factor_per_cm3": {"300 K": 1e+21, "600 K": 7e+20, "900 K": 8e+20}, "seebeck_coefficient_at_that_power_factor_microvolt_per_K": {"300 K": 78, "600 K": 142, "900 K": 176}, "with_a_coefficient_of_at_least_100_microvolt_per_K": {"highest_power_factor_over_relaxation_time_1e10_W_per_m_K2_s": {"300 K": 5.5}, "doping_at_that_power_factor_per_cm3": {"300 K": 3e+20}, "seebeck_coefficient_at_that_power_factor_microvolt_per_K": {"300 K": 100}}, "gap_of_these_bands_eV": 2.42}, "structure": {"cell": {"a": 6.538, "c": 9.685}, "sites": [["Na", "2a", 0, 0, 0], ["Na", "2c", 0, 0.5, 0.25], ["Cd", "2b", 0, 0, 0.5], ["Sn", "2d", 0, 0.5, 0.75], ["S", "8g", 0.2122, 0.2657, 0.6243]], "relaxed_in": "r²SCAN+rVV10", "starting_structure": "a calculated one from the Materials Project"}, "ground_state": {"method": "r²SCAN+rVV10", "program": "dft", "energy_above_hull_meV_per_atom": 49, "magnetic_order": "none"}, "notes_on_the_results": {"notes": ["The bands have a gap of 2.42 eV, against a gap of 2.42 eV without spin–orbit coupling.", "Within 0.3 eV of their top, the valence bands have maxima at Γ (one valley), at the zone-boundary point k = (0.5, 0.5, 0) (one valley, 0.17 eV lower) and at the zone-boundary point k = (0.5, 0.5, 0) (one valley, 0.18 eV lower). Here k is in the reciprocal axes of the conventional cell. Valleys with a barrier of under 15 meV between them count as one.", "The highest power factor is sought among the dopings of 10¹⁷ to 10²¹ per cm³ that give the coefficient the carriers' own sign, and leave the Fermi level within 0.5 eV of the gap. At 300 K it is still rising at one of those limits. At 300 K its coefficient is under 100 μV/K in size, so the carriers' own conduction of heat would leave a poor thermoelectric.", "The remaining notes are on the crystal's structure and ground state.", "The crystal's relaxation began in space group C2 with 8 atoms in the primitive cell, and ended within 0.03 Å of the higher symmetry of space group I-4."]}, "run_times": {"this_property": ["r²SCAN single point, 2 runs (8 atoms): 8 s (48 k-points) and 17 s (192 k-points) on 4 vCPUs (AMD EPYC).", "r²SCAN single point with band energies, 2 runs (8 atoms, 48 k-points): 14 s (bands at 5 k-points) and 18 s (bands at 109 k-points) on 4 vCPUs (AMD EPYC).", "r²SCAN+SOC single point with band energies, 3 runs (8 atoms, 48 k-points): from 21 s (bands at 48 k-points) to 28 s (bands at 82 k-points) on 16 vCPUs (Intel Xeon), summing to 71 s.", "BoltzTraP2, band interpolation and Boltzmann transport (8 atoms, 14 bands, 169 irreducible k-points): 10 s on 4 vCPUs (AMD EPYC).", "BoltzTraP2, band interpolation and search for valleys (8 atoms, 14 bands, 169 irreducible k-points): 4 s on 4 vCPUs (AMD EPYC).", "Together these used 24 vCPU-minutes."]}}